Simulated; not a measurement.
{"material": "Ti₂N on SiGe(110)", "family": "metallic compounds on silicon and germanium", "design": {"semiconductor": "SiGe", "face": "(110)", "contact": "Ti2N"}, "name": "Ti₂N on SiGe(110)", "semiconductor": "SiGe", "semiconductor_face": "(110)", "contact": "Ti2N", "contact_structure": "relaxed from COD 1100031", "contact_space_group": "P4_2/mnm", "spin": "none, so any magnetic order is left out", "terminating_element": null, "segregated_element": null, "method": "Periodic cells of alternating semiconductor and contact, each with two interfaces and its own orientation of the contact, which takes the strain. The learned potential PET-MAD chose each cell's endings and arrangement. Our DFT code then relaxed all but the semiconductor's middle in r²SCAN (PAW, 480 eV). A barrier joins r²SCAN's Fermi level to the bulk's HSE06 band edges through the electrostatic potential in that middle, with spin–orbit coupling in the valence edge. It and the interface energy are means of the cell's two interfaces. The interface energy is against the bulk semiconductor and the strained contact, whose strain energy is the learned potential's, at the chemical potentials given, which are in the middle of any range that is left free, and against the pure element for any added atoms. That with no reservoir has each cell at the potentials that favour it least, of those that the two crystals allow. A relaxation has settled once its forces are under 0.12 eV/Å and the next step promises under 0.03 eV, or once they are under 0.35 eV/Å and two steps have gained under 0.03 eV.", "check_against_measurements": {"summary": "This method failed its comparison with measurements on such contacts. Against published barriers of 12 compound contacts on Si and Ge, half of them sputtered nitrides and most with one reading, it was 0.30 eV off (root mean square). The difference between two contacts was 0.36 eV off, which is worse than the 0.26 eV of predicting none, and had the right sign in only 7 of 18 pairs that differ by 0.2 eV or more. Three of the nitrides, including the worst miss, had an amorphous layer at the interface, which the calculation lacks, but it fails without them too. SiGe and interface energies are unchecked. So these values are this method's, and aren't known to be a real contact's.", "properties": {}}, "notes": ["every interface is clean and at 0 K; the search lets the outer 3 to 4 Å of each crystal mix, which for a reactive metal can take up most or all of the contact, as that may be only 11 Å thick", "the search is short and can miss the lowest arrangement, and the barriers have no image lowering or band bending", "the k-mesh is shifted to leave out the zone's centre, so states at a band's very edge aren't sampled; a negative barrier means that the Fermi level lies in the band, and its size is rough", "VASP supplied the band edges' small steps from the k-mesh to the true extrema, and the spin–orbit shift", "SiGe is an ordered crystal, which stands for the alloy with equal parts"], "caution": "Some of these results are doubtful; see the notes after them.", "electron_barrier_eV": 0.55, "hole_barrier_eV": 0.48, "hse06_band_gap_eV": 1.03, "interface_energy_J_per_m2": 1.12, "interface_energy_with_no_reservoir_J_per_m2": 1.99, "values_are": "means over the cells", "cells_without_a_result": 0, "barrier_standard_error_eV": 0.07, "barrier_standard_error_is": "from the 0.14 eV by which such a contact's cells usually scatter", "chemical_potentials_against_the_elements_eV": {"Si": 0.01, "Ge": 0.01, "Ti": -1.1, "N": -2.21}, "cells": [{"contact_face": "(110)", "contact_strains_percent": [5.9, -2.7], "area_angstrom2": 65.2, "formula": "Ge39N18Si39Ti42", "electron_barrier_eV": 0.5, "hole_barrier_eV": 0.54, "interface_energy_J_per_m2": 0.68, "k_mesh": [4, 4, 1], "largest_force_eV_per_angstrom": 0.038, "relaxation_settled": true, "thickest_mixed_layer_angstrom": 0.0, "contact_atoms": 60, "contact_atoms_over_3.6_angstrom_from_the_semiconductors": 24, "structure_from_the_learned_potential": {"lattice_angstrom": [[3.921, 5.545, 0.0], [-7.841, 5.545, 0.0], [3.905, -0.006, 36.562]], "species": ["Ti", "N", "N", "Ti", "N", "Ti", "Ti", "N", "N", "Ti", "N", "Ti", "Ti", "Ti", "Ti", "Ti", "Ti", "Ti", "Si", "Si", "Si", "Ge", "Ge", "Ge", "Si", "Ge", "Ge", "Si", "Si", "Ge", "Si", "Ge", "Si", "Ge", "Si", "Ge", "Si", "Si", "Si", "Ge", "Ge", "Ge", "Si", "Si", "Si", "Ge", "Ge", "Ge", "Si", "Si", "Si", "Ge", "Ge", "Ge", "Si", "Si", "Si", "Ge", "Ge", "Ge", "Si", "Si", "Si", "Ge", "Ge", "Ge", "Si", "Si", "Si", "Ge", "Ge", "Ge", "Si", "Si", "Si", "Ge", "Ge", "Ge", "Ge", "Si", "Ge", "Si", "Ge", "Si", "Ge", "Si", "Si", "Ge", "Ge", "Si", "Ge", "Ge", "Ge", "Si", "Si", "Si", "Ti", "Ti", "Ti", "Ti", "Ti", "Ti", "Ti", "N", "Ti", "N", "N", "Ti", "Ti", "Ti", "N", "N", "N", "Ti", "Ti", "Ti", "Ti", "Ti", "Ti", "Ti", "N", "N", "N", "Ti", "Ti", "Ti", "N", "N", "N", "Ti", "Ti", "Ti", "Ti", "Ti", "Ti", "Ti", "Ti", "Ti"], "cartesian_positions_angstrom": [[-4.794, 3.626, -14.871], [-3.632, 5.255, -14.885], [-6.247, 7.13, -14.879], [-5.083, 8.765, -14.841], [-1.01, 3.429, -14.846], [-2.465, 6.918, -14.837], [-7.407, 5.471, -14.833], [-2.977, 8.966, -14.822], [2.253, 5.273, -14.779], [0.151, 5.073, -14.782], [-0.365, 7.123, -14.779], [-2.186, 1.789, -14.772], [-4.939, 6.189, -13.499], [-2.344, 4.361, -13.426], [0.305, 2.485, -13.416], [-2.946, 8.976, -12.798], [2.295, 5.228, -12.746], [-0.413, 7.198, -12.731], [-2.792, 6.568, -12.226], [-7.082, 5.834, -12.202], [-1.922, 2.195, -12.091], [-0.134, 4.639, -12.009], [-5.319, 8.295, -11.863], [-4.49, 4.122, -11.786], [0.075, 0.164, -9.907], [-2.009, 6.758, -9.844], [1.952, 6.967, -9.803], [0.03, 5.502, -9.805], [-4.028, 5.397, -9.755], [-5.769, 7.061, -9.699], [-2.004, 8.264, -7.926], [-3.869, 9.766, -7.945], [-1.96, 2.775, -7.825], [0.001, 4.141, -7.822], [-5.831, 8.406, -7.773], [-3.954, 4.077, -7.79], [-3.936, 5.524, -5.875], [-7.81, 5.549, -5.915], [-0.01, 5.558, -5.885], [-1.987, 6.925, -5.907], [-5.859, 6.947, -5.869], [1.975, 6.915, -5.881], [-1.96, 8.317, -3.921], [-5.881, 8.317, -3.921], [-1.96, 2.772, -3.921], [-3.921, 4.158, -3.921], [-3.921, 9.703, -3.921], [0.0, 4.158, -3.921], [-3.921, 5.545, -1.96], [0.0, 0.0, -1.96], [0.0, 5.545, -1.96], [-1.96, 6.931, -1.96], [-5.881, 6.931, -1.96], [1.96, 6.931, -1.96], [-1.96, 8.317, 0.0], [-5.881, 8.317, 0.0], [-1.96, 2.772, 0.0], [-3.921, 4.158, 0.0], [-3.921, 9.703, 0.0], [0.0, 4.158, 0.0], [-3.921, 5.545, 1.96], [-7.841, 5.545, 1.96], [0.0, 5.545, 1.96], [-1.96, 6.931, 1.96], [-5.881, 6.931, 1.96], [1.96, 6.931, 1.96], [-1.96, 8.317, 3.921], [1.96, 2.772, 3.921], [-1.96, 2.772, 3.921], [-3.921, 4.158, 3.921], [-3.921, 9.703, 3.921], [0.0, 4.158, 3.921], [-3.894, 5.546, 5.916], [-7.857, 5.557, 5.884], [-0.019, 5.522, 5.876], [-1.944, 6.944, 5.866], [-5.871, 6.914, 5.879], [1.928, 6.924, 5.908], [-0.045, 4.074, 7.791], [-1.919, 8.401, 7.768], [-3.927, 9.68, 7.82], [-5.89, 8.319, 7.82], [-3.878, 4.216, 7.942], [-2.013, 2.715, 7.929], [-1.858, 7.054, 9.693], [-0.117, 5.391, 9.756], [-3.897, 11.039, 9.804], [-5.9, 6.963, 9.796], [1.905, 6.751, 9.847], [-3.859, 5.704, 9.902], [-0.593, 4.113, 11.78], [-1.416, 8.282, 11.851], [-4.074, 10.175, 12.005], [-5.86, 7.729, 12.082], [-3.178, 5.825, 12.194], [1.11, 6.56, 12.22], [-0.432, 1.646, 12.721], [-5.564, 5.216, 12.738], [-2.97, 3.423, 12.788], [-3.632, 8.022, 13.407], [1.557, 4.353, 13.417], [-1.035, 6.183, 13.49], [-6.124, 7.324, 14.764], [-0.383, 1.571, 14.772], [-3.788, 10.61, 14.777], [-5.605, 5.266, 14.774], [-2.994, 3.414, 14.816], [-3.504, 5.463, 14.826], [1.438, 6.911, 14.83], [-1.18, 8.758, 14.837], [-4.949, 8.965, 14.836], [-2.344, 7.124, 14.87], [0.271, 5.246, 14.876], [-0.892, 3.617, 14.86], [1.592, 4.332, 16.239], [-1.036, 6.191, 16.258], [-3.656, 8.048, 16.236], [-0.375, 1.567, 16.842], [-2.995, 3.417, 16.859], [-5.612, 5.269, 16.84], [1.582, 4.338, 18.276], [-1.033, 6.186, 18.276], [-3.645, 8.039, 18.276], [-4.153, 10.092, 18.276], [1.078, 6.388, 18.276], [-1.545, 8.252, 18.276], [-6.912, 6.188, 18.278], [-1.682, 2.481, 18.278], [-4.309, 4.348, 18.278], [-5.75, 7.83, 18.277], [-0.524, 4.124, 18.278], [-3.147, 5.988, 18.277], [-0.376, 1.566, 19.712], [-2.996, 3.416, 19.696], [-5.613, 5.268, 19.716], [1.595, 4.334, 20.314], [-1.034, 6.193, 20.294], [-3.654, 8.05, 20.316]]}, "structure_relaxed_in_r2scan": {"lattice_angstrom": [[3.921, 5.545, 0.0], [-7.841, 5.545, 0.0], [3.896, -0.014, 36.548]], "species": ["Ti", "N", "N", "Ti", "N", "Ti", "Ti", "N", "N", "Ti", "N", "Ti", "Ti", "Ti", "Ti", "Ti", "Ti", "Ti", "Si", "Si", "Si", "Ge", "Ge", "Ge", "Si", "Ge", "Ge", "Si", "Si", "Ge", "Si", "Ge", "Si", "Ge", "Si", "Ge", "Si", "Si", "Si", "Ge", "Ge", "Ge", "Si", "Si", "Si", "Ge", "Ge", "Ge", "Si", "Si", "Si", "Ge", "Ge", "Ge", "Si", "Si", "Si", "Ge", "Ge", "Ge", "Si", "Si", "Si", "Ge", "Ge", "Ge", "Si", "Si", "Si", "Ge", "Ge", "Ge", "Si", "Si", "Si", "Ge", "Ge", "Ge", "Ge", "Si", "Ge", "Si", "Ge", "Si", "Ge", "Si", "Si", "Ge", "Ge", "Si", "Ge", "Ge", "Ge", "Si", "Si", "Si", "Ti", "Ti", "Ti", "Ti", "Ti", "Ti", "Ti", "N", "Ti", "N", "N", "Ti", "Ti", "Ti", "N", "N", "N", "Ti", "Ti", "Ti", "Ti", "Ti", "Ti", "Ti", "N", "N", "N", "Ti", "Ti", "Ti", "N", "N", "N", "Ti", "Ti", "Ti", "Ti", "Ti", "Ti", "Ti", "Ti", "Ti"], "cartesian_positions_angstrom": [[-4.784, 3.64, -14.827], [-3.619, 5.275, -14.882], [-6.226, 7.137, -14.881], [-5.06, 8.775, -14.814], [-0.996, 3.44, -14.859], [-2.446, 6.939, -14.796], [-7.394, 5.474, -14.794], [-2.961, 8.978, -14.778], [2.268, 5.284, -14.782], [0.164, 5.084, -14.786], [-0.349, 7.13, -14.782], [-2.162, 1.796, -14.775], [-4.925, 6.2, -13.474], [-2.335, 4.354, -13.439], [0.325, 2.506, -13.438], [-2.933, 9.0, -12.714], [2.268, 5.204, -12.762], [-0.342, 7.244, -12.756], [-2.745, 6.549, -12.208], [-7.11, 5.891, -12.189], [-1.85, 2.197, -12.077], [-0.169, 4.647, -11.998], [-5.347, 8.288, -11.808], [-4.443, 4.137, -11.756], [0.049, 0.136, -9.894], [-2.034, 6.782, -9.835], [1.938, 6.961, -9.8], [0.001, 5.517, -9.786], [-4.042, 5.391, -9.714], [-5.774, 7.042, -9.677], [-2.014, 8.279, -7.902], [-3.887, 9.752, -7.925], [-1.968, 2.772, -7.814], [-0.008, 4.144, -7.816], [-5.852, 8.386, -7.753], [-3.958, 4.082, -7.76], [-3.941, 5.527, -5.861], [-7.822, 5.55, -5.909], [-0.016, 5.552, -5.882], [-1.99, 6.922, -5.904], [-5.868, 6.943, -5.856], [1.967, 6.916, -5.878], [-1.96, 8.317, -3.921], [-5.881, 8.317, -3.921], [-1.96, 2.772, -3.921], [-3.921, 4.158, -3.921], [-3.921, 9.703, -3.921], [0.0, 4.158, -3.921], [-3.921, 5.545, -1.96], [0.0, 0.0, -1.96], [0.0, 5.545, -1.96], [-1.96, 6.931, -1.96], [-5.881, 6.931, -1.96], [1.96, 6.931, -1.96], [-1.96, 8.317, 0.0], [-5.881, 8.317, 0.0], [-1.96, 2.772, 0.0], [-3.921, 4.158, 0.0], [-3.921, 9.703, 0.0], [0.0, 4.158, 0.0], [-3.921, 5.545, 1.96], [-7.841, 5.545, 1.96], [0.0, 5.545, 1.96], [-1.96, 6.931, 1.96], [-5.881, 6.931, 1.96], [1.96, 6.931, 1.96], [-1.96, 8.317, 3.921], [1.96, 2.772, 3.921], [-1.96, 2.772, 3.921], [-3.921, 4.158, 3.921], [-3.921, 9.703, 3.921], [0.0, 4.158, 3.921], [-3.905, 5.549, 5.91], [-7.861, 5.552, 5.883], [-0.025, 5.525, 5.862], [-1.952, 6.942, 5.856], [-5.878, 6.915, 5.879], [1.926, 6.921, 5.904], [-0.045, 4.081, 7.761], [-1.938, 8.384, 7.754], [-3.936, 9.686, 7.817], [-5.897, 8.313, 7.817], [-3.893, 4.205, 7.925], [-2.021, 2.732, 7.904], [-1.864, 7.039, 9.677], [-0.133, 5.387, 9.718], [-3.93, 11.056, 9.79], [-5.914, 6.955, 9.801], [1.877, 6.778, 9.839], [-3.881, 5.678, 9.892], [-0.543, 4.129, 11.757], [-1.446, 8.278, 11.811], [-4.111, 10.181, 12.0], [-5.791, 7.73, 12.08], [-3.21, 5.879, 12.191], [1.154, 6.537, 12.21], [-0.364, 1.69, 12.758], [-5.596, 5.191, 12.767], [-2.954, 3.444, 12.718], [-3.616, 8.04, 13.441], [1.565, 4.343, 13.441], [-1.026, 6.191, 13.477], [-6.105, 7.329, 14.779], [-0.372, 1.574, 14.785], [-3.778, 10.616, 14.788], [-5.596, 5.273, 14.786], [-2.983, 3.421, 14.782], [-3.496, 5.462, 14.797], [1.452, 6.927, 14.798], [-1.162, 8.763, 14.818], [-4.939, 8.973, 14.862], [-2.328, 7.125, 14.884], [0.28, 5.263, 14.885], [-0.886, 3.628, 14.83], [1.596, 4.345, 16.233], [-1.025, 6.195, 16.242], [-3.641, 8.047, 16.233], [-0.366, 1.567, 16.835], [-2.986, 3.421, 16.844], [-5.603, 5.274, 16.834], [1.589, 4.343, 18.276], [-1.026, 6.192, 18.276], [-3.639, 8.046, 18.276], [-4.146, 10.103, 18.277], [1.086, 6.4, 18.276], [-1.533, 8.254, 18.276], [-6.904, 6.195, 18.276], [-1.679, 2.492, 18.276], [-4.292, 4.35, 18.276], [-5.744, 7.831, 18.276], [-0.516, 4.131, 18.276], [-3.14, 5.989, 18.276], [-0.367, 1.568, 19.716], [-2.987, 3.42, 19.708], [-5.604, 5.274, 19.718], [1.594, 4.343, 20.318], [-1.027, 6.194, 20.31], [-3.642, 8.046, 20.318]]}}, {"contact_face": "(111)", "contact_strains_percent": [4.0, -2.7], "area_angstrom2": 65.2, "formula": "Ge43N22Si42Ti51", "electron_barrier_eV": 0.52, "hole_barrier_eV": 0.52, "interface_energy_J_per_m2": 1.17, "rough_electron_barriers_at_the_semiconductors_upper_and_lower_faces_from_the_field_in_its_middle_eV": [0.59, 0.45], "k_mesh": [4, 4, 1], "largest_force_eV_per_angstrom": 0.09, "relaxation_settled": true, "thickest_mixed_layer_angstrom": 0.5, "contact_atoms": 73, "contact_atoms_over_3.6_angstrom_from_the_semiconductors": 46, "structure_from_the_learned_potential": {"lattice_angstrom": [[3.921, 5.545, 0.0], [-7.841, 5.545, 0.0], [1.456, -0.742, 41.565]], "species": ["Ti", "Ti", "Ti", "Ti", "N", "Ti", "N", "Ti", "Ti", "Ti", "N", "N", "Ti", "Ti", "Ti", "N", "N", "Ti", "Ti", "Ti", "Ti", "Ti", "Ge", "Si", "Ti", "Si", "Ge", "Ge", "Si", "Ge", "Ge", "Si", "Ge", "Si", "Si", "Ge", "Si", "Si", "Ge", "Ge", "Ge", "Si", "Si", "Si", "Si", "Ge", "Ge", "Ge", "Si", "Si", "Si", "Ge", "Ge", "Ge", "Si", "Si", "Si", "Ge", "Ge", "Ge", "Si", "Si", "Si", "Ge", "Ge", "Ge", "Si", "Si", "Si", "Ge", "Ge", "Ge", "Si", "Si", "Si", "Ge", "Ge", "Ge", "Si", "Si", "Si", "Ge", "Ge", "Ge", "Ge", "Ge", "Ge", "Si", "Si", "Si", "Si", "Ge", "Ge", "Si", "Si", "Ge", "Ge", "Si", "Si", "Ge", "Ge", "Si", "Ge", "Ge", "Si", "Ti", "Ti", "Ge", "Si", "Si", "Ti", "Ti", "Ti", "Ti", "N", "N", "Ti", "Ti", "Ti", "Ti", "N", "N", "Ti", "Ti", "Ti", "Ti", "N", "N", "Ti", "Ti", "Ti", "Ti", "N", "N", "Ti", "Ti", "Ti", "Ti", "Ti", "Ti", "N", "N", "Ti", "Ti", "N", "N", "Ti", "Ti", "Ti", "Ti", "Ti", "Ti", "N", "N", "Ti", "Ti", "N", "N"], "cartesian_positions_angstrom": [[-5.613, 8.477, -16.584], [-3.66, 2.854, -16.539], [-4.326, 5.779, -16.443], [1.567, 5.796, -16.428], [0.434, 4.114, -16.417], [-2.672, 7.971, -16.37], [-5.421, 4.078, -16.384], [-0.69, 2.41, -16.34], [-1.346, 5.311, -16.248], [-7.227, 5.281, -16.188], [-4.33, 7.463, -15.271], [-2.365, 1.877, -15.179], [0.49, 4.168, -14.377], [-5.32, 4.062, -14.326], [-6.08, 7.005, -14.276], [-1.324, 5.307, -14.253], [-7.073, 5.277, -14.116], [-2.261, 3.568, -14.05], [-4.15, 9.076, -14.018], [-0.152, 6.884, -13.964], [-3.102, 6.348, -13.931], [2.758, 6.262, -13.871], [-0.005, 2.551, -12.425], [-2.236, 8.094, -12.187], [-6.529, 5.401, -12.098], [-4.814, 7.464, -12.077], [-3.848, 4.377, -12.053], [0.573, 5.093, -11.907], [-2.364, 2.27, -11.834], [2.851, 4.336, -11.659], [-2.025, 7.021, -9.915], [-3.839, 5.394, -9.826], [-5.728, 6.847, -9.838], [3.865, 5.558, -9.803], [-0.045, 5.69, -9.704], [-1.983, 1.455, -9.607], [-5.868, 8.318, -7.921], [-1.985, 8.303, -7.881], [0.01, 4.168, -7.858], [-3.906, 9.713, -7.849], [-3.927, 4.117, -7.809], [-1.944, 2.831, -7.727], [-3.932, 5.555, -5.887], [-7.835, 5.537, -5.879], [0.015, 5.545, -5.884], [-1.959, 6.927, -5.901], [-5.885, 6.946, -5.915], [1.977, 6.917, -5.845], [-1.96, 8.317, -3.921], [-5.881, 8.317, -3.921], [-1.96, 2.772, -3.921], [-3.921, 4.158, -3.921], [-3.921, 9.703, -3.921], [0.0, 4.158, -3.921], [-3.921, 5.545, -1.96], [0.0, 0.0, -1.96], [0.0, 5.545, -1.96], [-1.96, 6.931, -1.96], [-5.881, 6.931, -1.96], [1.96, 6.931, -1.96], [-1.96, 8.317, 0.0], [-5.881, 8.317, 0.0], [-1.96, 2.772, 0.0], [-3.921, 4.158, 0.0], [-3.921, 9.703, 0.0], [0.0, 4.158, 0.0], [-3.921, 5.545, 1.96], [-7.841, 5.545, 1.96], [0.0, 5.545, 1.96], [-1.96, 6.931, 1.96], [-5.881, 6.931, 1.96], [1.96, 6.931, 1.96], [-1.96, 8.317, 3.921], [1.96, 2.772, 3.921], [-1.96, 2.772, 3.921], [-3.921, 4.158, 3.921], [-3.921, 9.703, 3.921], [0.0, 4.158, 3.921], [-3.93, 5.542, 5.893], [-7.845, 5.53, 5.901], [0.003, 5.561, 5.851], [-1.966, 6.932, 5.895], [-5.887, 6.928, 5.901], [1.967, 6.932, 5.873], [0.008, 4.162, 7.779], [-3.925, 4.159, 7.864], [-3.934, 9.685, 7.877], [-1.954, 2.789, 7.82], [-1.97, 8.315, 7.873], [-5.893, 8.289, 7.895], [0.022, 5.588, 9.69], [1.987, 6.926, 9.748], [-1.985, 6.902, 9.834], [-3.942, 11.068, 9.844], [-3.948, 5.513, 9.861], [-5.901, 6.898, 9.888], [0.056, 4.243, 11.58], [-1.884, 2.82, 11.646], [-2.121, 8.295, 11.809], [-3.864, 4.151, 11.833], [-4.049, 9.74, 11.858], [-5.952, 8.216, 11.915], [-1.615, 1.919, 13.835], [-2.921, 7.378, 13.884], [-2.589, 4.96, 13.993], [-5.344, 4.13, 13.994], [-0.08, 4.253, 14.059], [-6.003, 6.95, 14.056], [3.582, 5.276, 14.091], [-0.244, 6.971, 14.406], [-5.157, 8.776, 15.838], [-4.056, 6.038, 15.886], [-3.139, 3.256, 15.908], [1.776, 5.946, 15.928], [0.783, 4.204, 16.009], [-5.036, 4.284, 16.049], [-0.236, 2.486, 16.141], [-2.154, 8.118, 16.254], [-6.823, 5.382, 16.305], [-1.044, 5.35, 16.343], [-3.939, 7.622, 17.157], [-1.98, 2.027, 17.182], [0.922, 4.206, 18.116], [-4.918, 4.246, 18.146], [-5.63, 7.108, 18.244], [0.241, 7.086, 18.278], [-6.746, 5.405, 18.345], [-0.888, 5.39, 18.365], [-3.941, 9.253, 18.384], [-1.951, 3.662, 18.433], [-0.709, 1.02, 18.511], [-2.697, 6.556, 18.518], [-3.67, 3.196, 19.486], [2.201, 3.207, 19.464], [-6.652, 5.368, 20.408], [-0.779, 5.369, 20.413], [2.186, 4.883, 20.648], [-3.685, 4.874, 20.671], [0.521, 2.69, 20.562], [-1.433, 8.232, 20.577], [-0.599, 1.006, 20.608], [-2.569, 6.557, 20.604], [-2.385, 2.198, 20.828], [-4.351, 7.755, 20.81], [-5.367, 4.371, 21.756], [0.507, 4.37, 21.745], [-0.517, 0.984, 22.696], [-2.484, 6.534, 22.682], [0.48, 6.063, 22.916], [-5.387, 6.054, 22.934], [-1.168, 3.851, 22.847], [-3.118, 9.401, 22.86], [-2.293, 2.177, 22.921], [-4.264, 7.733, 22.891], [-4.075, 3.38, 23.107], [1.8, 3.386, 23.089], [-7.059, 5.546, 24.036], [-1.206, 5.548, 24.01]]}, "structure_relaxed_in_r2scan": {"lattice_angstrom": [[3.921, 5.545, 0.0], [-7.841, 5.545, 0.0], [1.452, -0.711, 41.515]], "species": ["Ti", "Ti", "Ti", "Ti", "N", "Ti", "N", "Ti", "Ti", "Ti", "N", "N", "Ti", "Ti", "Ti", "N", "N", "Ti", "Ti", "Ti", "Ti", "Ti", "Ge", "Si", "Ti", "Si", "Ge", "Ge", "Si", "Ge", "Ge", "Si", "Ge", "Si", "Si", "Ge", "Si", "Si", "Ge", "Ge", "Ge", "Si", "Si", "Si", "Si", "Ge", "Ge", "Ge", "Si", "Si", "Si", "Ge", "Ge", "Ge", "Si", "Si", "Si", "Ge", "Ge", "Ge", "Si", "Si", "Si", "Ge", "Ge", "Ge", "Si", "Si", "Si", "Ge", "Ge", "Ge", "Si", "Si", "Si", "Ge", "Ge", "Ge", "Si", "Si", "Si", "Ge", "Ge", "Ge", "Ge", "Ge", "Ge", "Si", "Si", "Si", "Si", "Ge", "Ge", "Si", "Si", "Ge", "Ge", "Si", "Si", "Ge", "Ge", "Si", "Ge", "Ge", "Si", "Ti", "Ti", "Ge", "Si", "Si", "Ti", "Ti", "Ti", "Ti", "N", "N", "Ti", "Ti", "Ti", "Ti", "N", "N", "Ti", "Ti", "Ti", "Ti", "N", "N", "Ti", "Ti", "Ti", "Ti", "N", "N", "Ti", "Ti", "Ti", "Ti", "Ti", "Ti", "N", "N", "Ti", "Ti", "N", "N", "Ti", "Ti", "Ti", "Ti", "Ti", "Ti", "N", "N", "Ti", "Ti", "N", "N"], "cartesian_positions_angstrom": [[-5.591, 8.471, -16.543], [-3.646, 2.86, -16.512], [-4.277, 5.779, -16.375], [1.598, 5.783, -16.381], [0.468, 4.109, -16.4], [-2.64, 7.976, -16.326], [-5.385, 4.084, -16.358], [-0.683, 2.416, -16.304], [-1.31, 5.315, -16.203], [-7.186, 5.294, -16.138], [-4.278, 7.471, -15.239], [-2.34, 1.884, -15.166], [0.534, 4.146, -14.361], [-5.288, 4.087, -14.3], [-6.014, 7.026, -14.253], [-1.278, 5.305, -14.2], [-7.006, 5.299, -14.072], [-2.246, 3.579, -14.06], [-4.121, 9.103, -14.003], [-0.104, 6.885, -13.95], [-3.051, 6.365, -13.855], [2.828, 6.284, -13.836], [0.084, 2.541, -12.38], [-2.151, 8.114, -12.206], [-6.42, 5.464, -12.069], [-4.852, 7.572, -12.066], [-3.811, 4.314, -12.088], [0.668, 5.107, -11.939], [-2.268, 2.273, -11.823], [2.962, 4.407, -11.603], [-2.074, 7.034, -9.951], [-3.894, 5.393, -9.861], [-5.818, 6.831, -9.808], [3.824, 5.566, -9.701], [-0.085, 5.676, -9.75], [-2.033, 1.455, -9.594], [-5.907, 8.309, -7.889], [-2.002, 8.288, -7.878], [-0.023, 4.177, -7.874], [-3.936, 9.681, -7.807], [-3.961, 4.133, -7.824], [-1.979, 2.844, -7.721], [-3.953, 5.549, -5.891], [-7.861, 5.534, -5.867], [-0.003, 5.54, -5.891], [-1.975, 6.924, -5.899], [-5.911, 6.935, -5.9], [1.955, 6.923, -5.849], [-1.96, 8.317, -3.921], [-5.881, 8.317, -3.921], [-1.96, 2.772, -3.921], [-3.921, 4.158, -3.921], [-3.921, 9.703, -3.921], [0.0, 4.158, -3.921], [-3.921, 5.545, -1.96], [0.0, 0.0, -1.96], [0.0, 5.545, -1.96], [-1.96, 6.931, -1.96], [-5.881, 6.931, -1.96], [1.96, 6.931, -1.96], [-1.96, 8.317, 0.0], [-5.881, 8.317, 0.0], [-1.96, 2.772, 0.0], [-3.921, 4.158, 0.0], [-3.921, 9.703, 0.0], [0.0, 4.158, 0.0], [-3.921, 5.545, 1.96], [-7.841, 5.545, 1.96], [0.0, 5.545, 1.96], [-1.96, 6.931, 1.96], [-5.881, 6.931, 1.96], [1.96, 6.931, 1.96], [-1.96, 8.317, 3.921], [1.96, 2.772, 3.921], [-1.96, 2.772, 3.921], [-3.921, 4.158, 3.921], [-3.921, 9.703, 3.921], [0.0, 4.158, 3.921], [-3.926, 5.536, 5.889], [-7.841, 5.525, 5.901], [0.003, 5.545, 5.854], [-1.961, 6.926, 5.888], [-5.883, 6.928, 5.897], [1.965, 6.922, 5.866], [-0.002, 4.149, 7.784], [-3.914, 4.144, 7.848], [-3.923, 9.677, 7.873], [-1.955, 2.764, 7.814], [-1.96, 8.305, 7.86], [-5.891, 8.291, 7.884], [0.02, 5.548, 9.7], [1.978, 6.893, 9.737], [-1.97, 6.906, 9.824], [-3.933, 11.062, 9.832], [-3.935, 5.515, 9.822], [-5.883, 6.891, 9.859], [0.055, 4.206, 11.6], [-1.889, 2.788, 11.625], [-2.089, 8.347, 11.762], [-3.861, 4.147, 11.787], [-4.05, 9.772, 11.873], [-5.924, 8.202, 11.883], [-1.72, 1.926, 13.847], [-2.807, 7.308, 13.883], [-2.659, 4.896, 13.899], [-5.393, 4.102, 14.018], [-0.115, 4.276, 14.089], [-6.031, 6.99, 14.086], [3.552, 5.291, 14.132], [-0.27, 6.961, 14.48], [-5.204, 8.779, 15.847], [-4.068, 6.042, 15.895], [-3.14, 3.283, 15.888], [1.775, 5.944, 15.967], [0.745, 4.206, 16.028], [-5.057, 4.286, 16.044], [-0.252, 2.47, 16.11], [-2.177, 8.123, 16.237], [-6.817, 5.396, 16.296], [-1.092, 5.353, 16.353], [-3.963, 7.631, 17.15], [-1.991, 2.045, 17.174], [0.909, 4.214, 18.114], [-4.936, 4.25, 18.127], [-5.618, 7.116, 18.262], [0.256, 7.101, 18.285], [-6.758, 5.425, 18.338], [-0.891, 5.405, 18.372], [-3.955, 9.278, 18.351], [-1.96, 3.684, 18.414], [-0.701, 1.05, 18.501], [-2.685, 6.594, 18.506], [-3.673, 3.224, 19.474], [2.204, 3.228, 19.467], [-6.667, 5.386, 20.41], [-0.785, 5.388, 20.413], [2.177, 4.916, 20.636], [-3.699, 4.914, 20.644], [0.529, 2.71, 20.571], [-1.423, 8.255, 20.572], [-0.595, 1.03, 20.599], [-2.563, 6.583, 20.597], [-2.372, 2.235, 20.802], [-4.332, 7.792, 20.8], [-5.359, 4.4, 21.745], [0.518, 4.398, 21.736], [-0.51, 0.992, 22.692], [-2.467, 6.548, 22.68], [0.498, 6.095, 22.892], [-5.376, 6.087, 22.918], [-1.13, 3.868, 22.845], [-3.089, 9.424, 22.859], [-2.275, 2.209, 22.904], [-4.242, 7.761, 22.883], [-4.047, 3.418, 23.081], [1.834, 3.424, 23.064], [-7.038, 5.569, 24.033], [-1.175, 5.57, 24.008]]}}, {"contact_face": "(110)", "contact_strains_percent": [6.6, -3.3], "area_angstrom2": 87.0, "formula": "Ge52N24Si50Ti57", "electron_barrier_eV": 0.59, "hole_barrier_eV": 0.44, "interface_energy_J_per_m2": 0.94, "rough_electron_barriers_at_the_semiconductors_upper_and_lower_faces_from_the_field_in_its_middle_eV": [0.78, 0.4], "depth_of_the_deepest_atom_whose_bonding_differs_from_the_bulks_angstrom": 4.2, "k_mesh": [4, 2, 1], "largest_force_eV_per_angstrom": 0.125, "relaxation_settled": true, "thickest_mixed_layer_angstrom": 1.7, "contact_atoms": 81, "contact_atoms_over_3.6_angstrom_from_the_semiconductors": 35, "structure_from_the_learned_potential": {"lattice_angstrom": [[-7.841, 0.0, 0.0], [-3.921, -11.089, 0.0], [2.627, -1.892, 35.825]], "species": ["N", "N", "N", "Ti", "N", "Ti", "N", "Ti", "Ti", "Ti", "Ti", "N", "Ti", "N", "Ti", "N", "Ti", "Ti", "Ti", "Ti", "Ti", "Ti", "Ti", "Ti", "Si", "Si", "Ge", "Ge", "Ge", "Si", "Ge", "Si", "Si", "Ge", "Ge", "Si", "Ge", "Si", "Ge", "Si", "Ge", "Si", "Ge", "Ge", "Si", "Si", "Ge", "Si", "Si", "Si", "Si", "Ge", "Ge", "Ge", "Ge", "Si", "Si", "Si", "Si", "Ge", "Ge", "Ge", "Ge", "Si", "Si", "Si", "Si", "Ge", "Ge", "Ge", "Ge", "Si", "Si", "Si", "Si", "Ge", "Ge", "Ge", "Ge", "Si", "Si", "Si", "Si", "Ge", "Ge", "Ge", "Ge", "Si", "Si", "Si", "Si", "Ge", "Ge", "Ge", "Ge", "Si", "Si", "Si", "Si", "Ge", "Ge", "Ge", "Ge", "Ge", "Ge", "Si", "Ge", "Ge", "Si", "Si", "Ge", "Si", "Ge", "Ge", "Si", "Si", "Ge", "Ti", "Si", "Ge", "Ge", "Ge", "Ge", "Si", "Si", "Si", "Si", "Ti", "Ti", "Ti", "Ti", "Ti", "Ti", "Ti", "Ti", "Ti", "Ti", "Ti", "N", "Ti", "N", "N", "N", "Ti", "N", "Ti", "N", "Ti", "N", "Ti", "N", "Ti", "Ti", "Ti", "Ti", "Ti", "Ti", "Ti", "Ti", "N", "N", "N", "N", "Ti", "Ti", "Ti", "Ti", "N", "N", "N", "N", "Ti", "Ti", "Ti", "Ti", "Ti", "Ti", "Ti", "Ti", "Ti", "Ti", "Ti", "Ti"], "cartesian_positions_angstrom": [[-8.774, -4.851, -14.5], [-1.909, -2.089, -14.473], [-7.798, -7.613, -14.465], [-7.843, -2.906, -14.448], [-10.743, -10.398, -14.466], [-8.705, -9.562, -14.494], [-5.825, -2.083, -14.453], [-9.702, -6.794, -14.505], [-0.994, -0.143, -14.425], [-3.807, -1.248, -14.484], [-5.898, -8.46, -14.41], [-3.888, -7.632, -14.438], [-2.848, -4.039, -14.513], [-6.814, -10.398, -14.413], [-6.859, -5.667, -14.407], [-4.86, -4.854, -14.413], [-6.238, -0.665, -13.053], [-3.442, -9.037, -13.019], [-4.366, -6.252, -12.98], [-5.358, -3.456, -12.974], [-8.793, -4.834, -12.5], [-1.976, -2.221, -12.46], [-7.781, -7.512, -12.446], [-6.816, -10.41, -12.336], [-9.139, -9.548, -11.799], [-0.532, -0.231, -11.766], [-5.502, -8.256, -11.635], [-7.403, -2.719, -11.616], [-4.223, -1.46, -11.634], [-3.364, -4.254, -11.527], [-10.172, -6.943, -11.593], [-6.387, -5.477, -11.51], [-8.303, -6.062, -10.137], [-1.411, -3.759, -10.028], [-4.896, -4.806, -9.609], [-3.959, -0.032, -9.705], [-5.904, -9.692, -9.586], [-3.955, -11.031, -9.528], [-9.829, -9.764, -9.507], [-5.709, -2.977, -7.988], [-4.075, -6.73, -7.979], [-1.828, -2.82, -7.843], [-7.956, -6.88, -7.861], [-3.82, -1.494, -7.823], [-5.968, -8.192, -7.77], [-9.949, -8.168, -7.791], [-7.68, -1.526, -7.792], [-7.831, -5.509, -5.888], [-3.944, -5.565, -5.888], [-3.92, -0.011, -5.908], [0.027, -0.024, -5.893], [-9.813, -9.679, -5.891], [-5.878, -9.706, -5.887], [-5.855, -4.142, -5.889], [-1.971, -4.194, -5.874], [-5.881, -2.772, -3.921], [-1.96, -2.772, -3.921], [-5.881, -8.317, -3.921], [-9.802, -8.317, -3.921], [-7.841, -6.931, -3.921], [-3.921, -6.931, -3.921], [-3.921, -1.386, -3.921], [-7.841, -1.386, -3.921], [-3.921, 0.0, -1.96], [0.0, 0.0, -1.96], [-3.921, -5.545, -1.96], [-7.841, -5.545, -1.96], [-5.881, -4.158, -1.96], [-1.96, -4.158, -1.96], [-5.881, -9.703, -1.96], [-9.802, -9.703, -1.96], [-5.881, -8.317, 0.0], [-9.802, -8.317, 0.0], [-1.96, -2.772, 0.0], [-5.881, -2.772, 0.0], [-3.921, -1.386, 0.0], [-7.841, -1.386, 0.0], [-3.921, -6.931, 0.0], [-7.841, -6.931, 0.0], [-3.921, -5.545, 1.96], [-7.841, -5.545, 1.96], [0.0, 0.0, 1.96], [-3.921, 0.0, 1.96], [-5.881, -9.703, 1.96], [-9.802, -9.703, 1.96], [-1.96, -4.158, 1.96], [-5.881, -4.158, 1.96], [-1.96, -2.772, 3.921], [-5.881, -2.772, 3.921], [-9.802, -8.317, 3.921], [-5.881, -8.317, 3.921], [-3.921, -6.931, 3.921], [-7.841, -6.931, 3.921], [-7.841, -1.386, 3.921], [-3.921, -1.386, 3.921], [-0.069, -0.075, 5.927], [-4.087, 0.129, 5.847], [-7.751, -5.522, 5.902], [-3.777, -5.602, 5.892], [-1.876, -4.147, 5.929], [-5.76, -4.167, 5.939], [-10.054, -9.562, 5.939], [-5.953, -9.737, 5.865], [-3.418, -7.565, 7.269], [-3.82, -1.444, 7.606], [-5.686, -8.254, 7.728], [-7.788, -1.506, 7.914], [-7.523, -6.7, 7.984], [-1.918, -2.895, 8.002], [-5.726, -2.904, 8.048], [-4.468, -4.96, 9.232], [-9.547, -7.624, 8.872], [-9.683, -9.927, 9.502], [-5.809, -9.636, 9.619], [-3.724, -0.056, 9.601], [-0.023, -0.081, 9.918], [-6.959, -5.023, 9.787], [-3.587, -2.619, 10.041], [-2.435, -6.04, 10.387], [-1.5, -3.119, 11.539], [-5.641, -1.922, 11.541], [-3.705, -7.553, 11.704], [-7.359, -8.567, 11.682], [-4.735, -4.406, 11.695], [-2.45, -0.714, 11.655], [-8.28, -6.096, 11.74], [-10.567, -10.015, 11.798], [-5.147, -9.552, 12.33], [-7.863, -1.124, 12.377], [-5.907, -6.595, 12.429], [-7.116, -3.916, 12.404], [-2.592, -5.322, 12.971], [-8.445, -10.836, 12.959], [-9.42, -8.067, 13.088], [-3.585, -2.552, 13.083], [-2.044, -0.351, 14.372], [-7.921, -5.868, 14.406], [-5.092, -4.718, 14.476], [-5.038, -9.476, 14.41], [-4.105, -7.526, 14.487], [-9.938, -6.681, 14.466], [-8.921, -9.467, 14.461], [-3.06, -3.932, 14.457], [-6.916, -8.634, 14.429], [-4.068, -1.131, 14.447], [-10.974, -10.283, 14.479], [-7.973, -1.145, 14.433], [-1.071, -3.088, 14.42], [-6.001, -6.679, 14.45], [-6.073, -1.972, 14.494], [-7.005, -3.91, 14.446], [-2.541, -5.289, 15.845], [-3.522, -2.51, 15.853], [-9.402, -8.064, 15.868], [-8.415, -10.831, 15.841], [-7.102, -3.956, 16.503], [-8.082, -1.187, 16.503], [-6.11, -6.729, 16.502], [-5.139, -9.51, 16.496], [-3.63, -2.557, 17.91], [-8.53, -10.873, 17.911], [-2.649, -5.33, 17.918], [-9.51, -8.103, 17.928], [-5.521, -1.73, 17.846], [-10.419, -10.052, 17.846], [-4.536, -4.506, 17.848], [-3.555, -7.276, 17.856], [-7.554, -2.554, 17.908], [-4.61, -10.878, 17.907], [-6.571, -5.329, 17.901], [-5.586, -8.108, 17.9], [-1.739, -3.387, 17.972], [-2.721, -0.61, 17.977], [-8.602, -6.156, 17.985], [-7.619, -8.929, 17.983], [-7.022, -3.929, 19.303], [-7.999, -1.156, 19.317], [-6.031, -6.7, 19.293], [-5.053, -9.473, 19.306], [-3.735, -2.603, 19.967], [-8.646, -10.92, 19.975], [-2.756, -5.38, 19.989], [-9.631, -8.152, 19.994]]}, "structure_relaxed_in_r2scan": {"lattice_angstrom": [[-7.841, 0.0, 0.0], [-3.921, -11.089, 0.0], [2.731, -1.805, 35.8]], "species": ["N", "N", "N", "Ti", "N", "Ti", "N", "Ti", "Ti", "Ti", "Ti", "N", "Ti", "N", "Ti", "N", "Ti", "Ti", "Ti", "Ti", "Ti", "Ti", "Ti", "Ti", "Si", "Si", "Ge", "Ge", "Ge", "Si", "Ge", "Si", "Si", "Ge", "Ge", "Si", "Ge", "Si", "Ge", "Si", "Ge", "Si", "Ge", "Ge", "Si", "Si", "Ge", "Si", "Si", "Si", "Si", "Ge", "Ge", "Ge", "Ge", "Si", "Si", "Si", "Si", "Ge", "Ge", "Ge", "Ge", "Si", "Si", "Si", "Si", "Ge", "Ge", "Ge", "Ge", "Si", "Si", "Si", "Si", "Ge", "Ge", "Ge", "Ge", "Si", "Si", "Si", "Si", "Ge", "Ge", "Ge", "Ge", "Si", "Si", "Si", "Si", "Ge", "Ge", "Ge", "Ge", "Si", "Si", "Si", "Si", "Ge", "Ge", "Ge", "Ge", "Ge", "Ge", "Si", "Ge", "Ge", "Si", "Si", "Ge", "Si", "Ge", "Ge", "Si", "Si", "Ge", "Ti", "Si", "Ge", "Ge", "Ge", "Ge", "Si", "Si", "Si", "Si", "Ti", "Ti", "Ti", "Ti", "Ti", "Ti", "Ti", "Ti", "Ti", "Ti", "Ti", "N", "Ti", "N", "N", "N", "Ti", "N", "Ti", "N", "Ti", "N", "Ti", "N", "Ti", "Ti", "Ti", "Ti", "Ti", "Ti", "Ti", "Ti", "N", "N", "N", "N", "Ti", "Ti", "Ti", "Ti", "N", "N", "N", "N", "Ti", "Ti", "Ti", "Ti", "Ti", "Ti", "Ti", "Ti", "Ti", "Ti", "Ti", "Ti"], "cartesian_positions_angstrom": [[-8.672, -4.898, -14.49], [-1.818, -2.158, -14.438], [-7.687, -7.663, -14.458], [-7.775, -2.967, -14.526], [-10.633, -10.438, -14.499], [-8.586, -9.614, -14.44], [-5.693, -2.124, -14.487], [-9.572, -6.818, -14.463], [-0.904, -0.214, -14.425], [-3.667, -1.298, -14.458], [-5.82, -8.531, -14.471], [-3.779, -7.691, -14.458], [-2.743, -4.109, -14.433], [-6.711, -10.459, -14.4], [-6.776, -5.729, -14.502], [-4.77, -4.916, -14.456], [-6.106, -0.696, -13.108], [-3.359, -9.105, -13.03], [-4.335, -6.347, -13.044], [-5.269, -3.512, -13.029], [-8.509, -4.786, -12.487], [-1.943, -2.344, -12.412], [-7.644, -7.527, -12.454], [-6.75, -10.486, -12.33], [-9.04, -9.571, -11.804], [-0.421, -0.342, -11.783], [-5.403, -8.31, -11.647], [-7.322, -2.632, -11.78], [-4.156, -1.573, -11.61], [-3.371, -4.433, -11.508], [-10.057, -6.873, -11.691], [-6.195, -5.533, -11.394], [-8.283, -6.073, -10.12], [-1.497, -3.849, -10.038], [-4.853, -4.828, -9.486], [-3.976, 0.011, -9.754], [-5.918, -9.685, -9.588], [-3.974, -11.027, -9.546], [-9.856, -9.733, -9.551], [-5.688, -2.993, -7.94], [-4.091, -6.736, -7.917], [-1.86, -2.831, -7.863], [-7.949, -6.862, -7.843], [-3.824, -1.461, -7.855], [-5.99, -8.199, -7.759], [-9.944, -8.155, -7.808], [-7.686, -1.56, -7.838], [-7.844, -5.497, -5.873], [-3.949, -5.559, -5.852], [-3.928, -0.007, -5.913], [0.025, -0.046, -5.916], [-9.83, -9.675, -5.906], [-5.882, -9.72, -5.892], [-5.861, -4.145, -5.854], [-1.983, -4.184, -5.876], [-5.881, -2.772, -3.921], [-1.96, -2.772, -3.921], [-5.881, -8.317, -3.921], [-9.802, -8.317, -3.921], [-7.841, -6.931, -3.921], [-3.921, -6.931, -3.921], [-3.921, -1.386, -3.921], [-7.841, -1.386, -3.921], [-3.921, 0.0, -1.96], [0.0, 0.0, -1.96], [-3.921, -5.545, -1.96], [-7.841, -5.545, -1.96], [-5.881, -4.158, -1.96], [-1.96, -4.158, -1.96], [-5.881, -9.703, -1.96], [-9.802, -9.703, -1.96], [-5.881, -8.317, 0.0], [-9.802, -8.317, 0.0], [-1.96, -2.772, 0.0], [-5.881, -2.772, 0.0], [-3.921, -1.386, 0.0], [-7.841, -1.386, 0.0], [-3.921, -6.931, 0.0], [-7.841, -6.931, 0.0], [-3.921, -5.545, 1.96], [-7.841, -5.545, 1.96], [0.0, 0.0, 1.96], [-3.921, 0.0, 1.96], [-5.881, -9.703, 1.96], [-9.802, -9.703, 1.96], [-1.96, -4.158, 1.96], [-5.881, -4.158, 1.96], [-1.96, -2.772, 3.921], [-5.881, -2.772, 3.921], [-9.802, -8.317, 3.921], [-5.881, -8.317, 3.921], [-3.921, -6.931, 3.921], [-7.841, -6.931, 3.921], [-7.841, -1.386, 3.921], [-3.921, -1.386, 3.921], [-0.066, -0.075, 5.944], [-4.086, 0.116, 5.868], [-7.758, -5.525, 5.881], [-3.804, -5.584, 5.871], [-1.887, -4.163, 5.89], [-5.789, -4.146, 5.96], [-10.048, -9.56, 5.948], [-5.944, -9.75, 5.87], [-3.4, -7.508, 7.265], [-3.862, -1.496, 7.596], [-5.648, -8.24, 7.708], [-7.872, -1.517, 7.946], [-7.445, -6.675, 7.953], [-1.976, -2.953, 7.961], [-5.811, -2.917, 8.122], [-4.093, -4.961, 9.236], [-9.455, -7.704, 8.791], [-9.748, -9.977, 9.351], [-5.934, -9.593, 9.6], [-3.806, -0.059, 9.585], [-0.108, -0.015, 9.922], [-6.673, -4.938, 9.668], [-3.547, -2.543, 10.044], [-2.398, -6.275, 10.425], [-1.442, -3.161, 11.469], [-5.627, -1.955, 11.38], [-3.673, -7.728, 11.708], [-7.328, -8.577, 11.644], [-4.662, -4.374, 11.654], [-2.395, -0.79, 11.67], [-8.227, -6.118, 11.702], [-10.512, -10.024, 11.721], [-5.152, -9.667, 12.32], [-7.8, -1.15, 12.386], [-5.847, -6.612, 12.402], [-7.086, -3.953, 12.37], [-2.529, -5.348, 12.978], [-8.402, -10.881, 12.936], [-9.347, -8.095, 13.114], [-3.526, -2.579, 13.103], [-1.972, -0.379, 14.423], [-7.83, -5.894, 14.416], [-5.032, -4.742, 14.372], [-5.003, -9.519, 14.374], [-4.051, -7.578, 14.428], [-9.882, -6.707, 14.452], [-8.861, -9.501, 14.447], [-2.983, -3.96, 14.448], [-6.841, -8.656, 14.454], [-4.041, -1.165, 14.433], [-10.937, -10.314, 14.403], [-7.912, -1.17, 14.423], [-0.98, -3.098, 14.441], [-5.93, -6.706, 14.396], [-6.035, -2.017, 14.43], [-6.948, -3.951, 14.414], [-2.529, -5.337, 15.816], [-3.517, -2.564, 15.831], [-9.422, -8.124, 15.838], [-8.431, -10.886, 15.807], [-6.915, -3.936, 16.473], [-7.883, -1.161, 16.483], [-5.914, -6.709, 16.457], [-4.945, -9.479, 16.463], [-3.495, -2.556, 17.884], [-8.396, -10.873, 17.883], [-2.511, -5.328, 17.891], [-9.377, -8.102, 17.894], [-5.385, -1.716, 17.901], [-10.284, -10.047, 17.912], [-4.4, -4.505, 17.897], [-3.418, -7.259, 17.91], [-7.414, -2.556, 17.885], [-4.476, -10.875, 17.883], [-6.434, -5.328, 17.87], [-5.452, -8.105, 17.865], [-1.605, -3.394, 17.879], [-2.586, -0.607, 17.861], [-8.467, -6.159, 17.853], [-7.491, -8.941, 17.864], [-6.954, -3.956, 19.292], [-7.919, -1.177, 19.31], [-5.987, -6.738, 19.271], [-4.992, -9.498, 19.289], [-3.469, -2.546, 19.938], [-8.354, -10.846, 19.957], [-2.472, -5.306, 19.961], [-9.336, -8.1, 19.96]]}}, {"contact_face": "(101)", "contact_strains_percent": [5.9, -4.2], "area_angstrom2": 87.0, "formula": "Ge52N25Si46Ti58", "electron_barrier_eV": 0.61, "hole_barrier_eV": 0.42, "interface_energy_J_per_m2": 1.68, "k_mesh": [6, 2, 1], "largest_force_eV_per_angstrom": 0.076, "relaxation_settled": true, "thickest_mixed_layer_angstrom": 0.0, "contact_atoms": 83, "contact_atoms_over_3.6_angstrom_from_the_semiconductors": 43, "structure_from_the_learned_potential": {"lattice_angstrom": [[0.0, 5.545, 0.0], [-15.682, 0.0, 0.0], [-3.857, -2.051, 35.688]], "species": ["Ti", "Ti", "Ti", "Ti", "Ti", "Ti", "N", "N", "N", "N", "N", "N", "Ti", "Ti", "Ti", "Ti", "Ti", "Ti", "Ti", "Ti", "Ti", "Ge", "Ti", "Ge", "Ge", "Si", "Ge", "Si", "Ge", "Si", "Si", "Ge", "Ge", "Ge", "Ge", "Si", "Si", "Ge", "Ge", "Si", "Ge", "Si", "Si", "Si", "Si", "Si", "Ge", "Ge", "Ge", "Ge", "Si", "Si", "Si", "Si", "Ge", "Ge", "Ge", "Ge", "Si", "Si", "Si", "Si", "Ge", "Ge", "Ge", "Ge", "Si", "Si", "Si", "Si", "Ge", "Ge", "Ge", "Ge", "Si", "Si", "Si", "Si", "Ge", "Ge", "Ge", "Ge", "Si", "Si", "Si", "Si", "Ge", "Ge", "Ge", "Ge", "Si", "Si", "Si", "Si", "Ge", "Ge", "Ge", "Ge", "Si", "Ge", "Ge", "Si", "Si", "Ge", "Ge", "Si", "Ge", "Si", "Ge", "Ge", "Si", "Si", "Si", "Ge", "Ge", "Ge", "Si", "Ge", "Si", "Ge", "N", "Ti", "Ti", "Ti", "Ti", "Ti", "Ti", "Ti", "Ti", "Ti", "Ti", "Ti", "Ti", "N", "N", "N", "N", "N", "N", "Ti", "Ti", "Ti", "Ti", "Ti", "Ti", "Ti", "Ti", "Ti", "Ti", "Ti", "Ti", "N", "N", "N", "N", "N", "N", "Ti", "Ti", "Ti", "Ti", "Ti", "Ti", "Ti", "Ti", "Ti", "Ti", "Ti", "Ti", "N", "N", "N", "N", "N", "N", "Ti", "Ti", "Ti", "Ti", "Ti", "Ti"], "cartesian_positions_angstrom": [[-14.325, 1.754, -14.308], [-9.143, 1.742, -14.358], [-3.913, 1.74, -14.304], [-9.969, 4.496, -14.313], [-4.754, 4.507, -14.283], [-15.172, 4.524, -14.215], [-8.178, 3.453, -13.852], [-13.376, 3.468, -13.764], [-5.629, 0.701, -13.646], [-3.037, 3.505, -13.59], [-10.845, 0.699, -13.616], [-0.364, 0.751, -13.558], [-7.434, 5.158, -13.124], [-1.368, 2.442, -12.994], [-12.577, 5.132, -12.954], [-2.05, 5.214, -12.893], [-11.868, 2.397, -12.931], [-6.684, 2.364, -12.966], [-4.666, 0.591, -11.787], [-3.876, 3.279, -11.77], [-9.856, 0.593, -11.774], [-9.569, 3.442, -11.798], [-15.036, 0.779, -11.736], [-15.086, 3.647, -11.606], [-6.21, 4.171, -11.1], [-7.332, 0.821, -10.83], [-12.278, 1.018, -10.727], [-11.625, 4.228, -10.62], [-2.052, 1.752, -10.419], [-3.034, 5.013, -10.053], [-0.649, 5.106, -9.942], [-5.497, 2.086, -9.925], [-14.288, 1.747, -9.629], [-9.165, 0.597, -9.244], [-11.651, 3.919, -8.118], [-1.961, 2.642, -7.931], [-9.655, 2.543, -7.837], [-8.015, 4.307, -7.858], [-3.775, 4.228, -7.845], [-5.893, 3.084, -7.831], [-0.108, 4.168, -7.764], [-13.773, 2.879, -7.696], [-11.726, -0.105, -6.031], [-7.844, 0.025, -5.839], [-3.915, 0.046, -5.882], [-0.036, 0.023, -5.851], [-13.697, 1.326, -5.87], [-9.815, 1.348, -5.806], [-5.891, 1.461, -5.95], [-1.966, 1.396, -5.879], [-9.802, 2.772, -3.921], [-5.881, 2.772, -3.921], [-1.96, 2.772, -3.921], [-13.722, 2.772, -3.921], [-11.762, 4.158, -3.921], [-7.841, 4.158, -3.921], [-3.921, 4.158, -3.921], [0.0, 4.158, -3.921], [-7.841, 0.0, -1.96], [-3.921, 0.0, -1.96], [0.0, 0.0, -1.96], [-11.762, 0.0, -1.96], [-9.802, 1.386, -1.96], [-5.881, 1.386, -1.96], [-1.96, 1.386, -1.96], [-13.722, 1.386, -1.96], [-5.881, 2.772, 0.0], [-1.96, 2.772, 0.0], [-13.722, 2.772, 0.0], [-9.802, 2.772, 0.0], [-7.841, 4.158, 0.0], [-3.921, 4.158, 0.0], [0.0, 4.158, 0.0], [-11.762, 4.158, 0.0], [-3.921, 0.0, 1.96], [0.0, 0.0, 1.96], [-11.762, 0.0, 1.96], [-7.841, 0.0, 1.96], [-5.881, 1.386, 1.96], [-1.96, 1.386, 1.96], [-13.722, 1.386, 1.96], [-9.802, 1.386, 1.96], [-1.96, 2.772, 3.921], [-13.722, 2.772, 3.921], [-9.802, 2.772, 3.921], [-5.881, 2.772, 3.921], [-3.921, 4.158, 3.921], [0.0, 4.158, 3.921], [-11.762, 4.158, 3.921], [-7.841, 4.158, 3.921], [-0.016, 0.011, 5.905], [-11.773, 0.029, 5.864], [-7.816, -0.046, 5.9], [-3.933, -0.019, 5.904], [-1.972, 1.393, 5.888], [-13.746, 1.42, 5.884], [-9.784, 1.345, 5.854], [-5.872, 1.374, 5.909], [-13.761, 2.93, 7.766], [-7.8, 4.005, 7.802], [-11.727, 4.163, 7.796], [-1.976, 2.838, 7.813], [-9.81, 2.733, 7.796], [-3.955, 4.126, 7.868], [-0.068, 4.278, 7.941], [-5.833, 2.632, 7.968], [-13.673, 1.429, 9.548], [-7.905, 5.392, 9.708], [-9.817, 1.282, 9.716], [-2.043, 1.551, 9.785], [-11.829, 5.504, 9.789], [-3.824, 5.433, 9.885], [-15.688, 0.168, 9.979], [-5.965, 1.301, 10.042], [-2.297, 4.582, 11.812], [-8.814, 2.147, 11.807], [-3.593, 1.979, 11.852], [-7.268, 4.549, 11.852], [-14.137, 1.647, 11.862], [-12.293, 4.569, 11.939], [-15.015, 3.155, 12.171], [-1.0, 2.213, 12.41], [-9.865, 5.172, 12.398], [-4.826, 5.197, 12.444], [-11.38, 2.156, 12.4], [-15.504, 5.005, 12.469], [-6.067, 2.34, 12.507], [-13.8, 3.229, 13.823], [-13.03, 0.487, 13.905], [-2.538, 0.471, 13.959], [-7.684, 0.479, 13.926], [-3.322, 3.254, 13.976], [-8.538, 3.257, 13.994], [-12.024, 2.215, 14.382], [-9.474, 5.017, 14.399], [-1.568, 2.214, 14.451], [-4.271, 5.01, 14.46], [-14.746, 4.967, 14.424], [-6.777, 2.236, 14.465], [-11.216, 3.997, 15.008], [-10.3, 1.222, 15.054], [-5.968, 4.005, 15.11], [-5.08, 1.229, 15.127], [-15.566, 1.186, 15.096], [-0.777, 3.975, 15.138], [-3.372, 4.824, 16.362], [-8.576, 4.837, 16.316], [-13.829, 4.804, 16.301], [-2.48, 2.04, 16.374], [-7.682, 2.059, 16.346], [-12.93, 2.042, 16.289], [-4.24, 1.044, 17.019], [-9.456, 1.046, 16.951], [-14.695, 1.029, 16.957], [-6.822, 3.825, 17.0], [-12.054, 3.808, 16.919], [-1.615, 3.806, 17.007], [-5.984, 5.579, 17.67], [-11.21, 5.564, 17.576], [-0.762, 5.561, 17.635], [-5.082, 2.807, 17.677], [-10.292, 2.81, 17.582], [-15.531, 2.794, 17.63], [-3.383, 0.862, 18.888], [-8.585, 0.87, 18.84], [-13.827, 0.845, 18.811], [-2.488, 3.628, 18.885], [-7.709, 3.643, 18.866], [-12.927, 3.617, 18.817], [-4.228, 2.618, 19.568], [-9.446, 2.628, 19.489], [-14.67, 2.615, 19.496], [-6.845, 5.401, 19.534], [-12.084, 5.371, 19.458], [-1.626, 5.381, 19.516], [-5.982, 1.615, 20.239], [-11.191, 1.577, 20.044], [-0.731, 1.584, 20.113], [-5.113, 4.368, 20.238], [-10.33, 4.369, 20.146], [-15.558, 4.359, 20.19]]}, "structure_relaxed_in_r2scan": {"lattice_angstrom": [[0.0, 5.545, 0.0], [-15.682, 0.0, 0.0], [-3.878, -2.069, 35.705]], "species": ["Ti", "Ti", "Ti", "Ti", "Ti", "Ti", "N", "N", "N", "N", "N", "N", "Ti", "Ti", "Ti", "Ti", "Ti", "Ti", "Ti", "Ti", "Ti", "Ge", "Ti", "Ge", "Ge", "Si", "Ge", "Si", "Ge", "Si", "Si", "Ge", "Ge", "Ge", "Ge", "Si", "Si", "Ge", "Ge", "Si", "Ge", "Si", "Si", "Si", "Si", "Si", "Ge", "Ge", "Ge", "Ge", "Si", "Si", "Si", "Si", "Ge", "Ge", "Ge", "Ge", "Si", "Si", "Si", "Si", "Ge", "Ge", "Ge", "Ge", "Si", "Si", "Si", "Si", "Ge", "Ge", "Ge", "Ge", "Si", "Si", "Si", "Si", "Ge", "Ge", "Ge", "Ge", "Si", "Si", "Si", "Si", "Ge", "Ge", "Ge", "Ge", "Si", "Si", "Si", "Si", "Ge", "Ge", "Ge", "Ge", "Si", "Ge", "Ge", "Si", "Si", "Ge", "Ge", "Si", "Ge", "Si", "Ge", "Ge", "Si", "Si", "Si", "Ge", "Ge", "Ge", "Si", "Ge", "Si", "Ge", "N", "Ti", "Ti", "Ti", "Ti", "Ti", "Ti", "Ti", "Ti", "Ti", "Ti", "Ti", "Ti", "N", "N", "N", "N", "N", "N", "Ti", "Ti", "Ti", "Ti", "Ti", "Ti", "Ti", "Ti", "Ti", "Ti", "Ti", "Ti", "N", "N", "N", "N", "N", "N", "Ti", "Ti", "Ti", "Ti", "Ti", "Ti", "Ti", "Ti", "Ti", "Ti", "Ti", "Ti", "N", "N", "N", "N", "N", "N", "Ti", "Ti", "Ti", "Ti", "Ti", "Ti"], "cartesian_positions_angstrom": [[-14.361, 1.817, -14.335], [-9.155, 1.805, -14.325], [-3.917, 1.836, -14.313], [-9.951, 4.564, -14.286], [-4.694, 4.601, -14.3], [-15.143, 4.589, -14.246], [-8.162, 3.491, -13.821], [-13.407, 3.484, -13.764], [-5.598, 0.752, -13.6], [-3.002, 3.541, -13.616], [-10.881, 0.727, -13.578], [-0.372, 0.766, -13.571], [-7.432, 5.183, -13.084], [-1.38, 2.425, -12.978], [-12.61, 5.138, -12.954], [-2.0, 5.191, -12.909], [-11.88, 2.41, -12.913], [-6.66, 2.38, -12.888], [-4.559, 0.652, -11.772], [-3.863, 3.377, -11.815], [-9.858, 0.574, -11.766], [-9.591, 3.432, -11.79], [-15.003, 0.81, -11.791], [-15.146, 3.686, -11.624], [-6.148, 4.249, -11.07], [-7.327, 0.804, -10.769], [-12.241, 1.046, -10.679], [-11.697, 4.172, -10.625], [-2.203, 1.857, -10.368], [-2.906, 5.004, -10.011], [-0.512, 5.162, -9.863], [-5.535, 2.158, -9.957], [-14.325, 1.659, -9.594], [-9.157, 0.57, -9.202], [-11.668, 3.869, -8.131], [-1.974, 2.685, -7.922], [-9.635, 2.532, -7.827], [-8.016, 4.31, -7.816], [-3.777, 4.274, -7.837], [-5.888, 3.097, -7.818], [-0.064, 4.15, -7.727], [-13.777, 2.812, -7.666], [-11.727, -0.125, -6.036], [-7.849, 0.037, -5.818], [-3.915, 0.059, -5.866], [-0.035, 0.022, -5.828], [-13.694, 1.299, -5.839], [-9.831, 1.34, -5.798], [-5.895, 1.471, -5.95], [-1.962, 1.403, -5.889], [-9.802, 2.772, -3.921], [-5.881, 2.772, -3.921], [-1.96, 2.772, -3.921], [-13.722, 2.772, -3.921], [-11.762, 4.158, -3.921], [-7.841, 4.158, -3.921], [-3.921, 4.158, -3.921], [0.0, 4.158, -3.921], [-7.841, 0.0, -1.96], [-3.921, 0.0, -1.96], [0.0, 0.0, -1.96], [-11.762, 0.0, -1.96], [-9.802, 1.386, -1.96], [-5.881, 1.386, -1.96], [-1.96, 1.386, -1.96], [-13.722, 1.386, -1.96], [-5.881, 2.772, 0.0], [-1.96, 2.772, 0.0], [-13.722, 2.772, 0.0], [-9.802, 2.772, 0.0], [-7.841, 4.158, 0.0], [-3.921, 4.158, 0.0], [0.0, 4.158, 0.0], [-11.762, 4.158, 0.0], [-3.921, 0.0, 1.96], [0.0, 0.0, 1.96], [-11.762, 0.0, 1.96], [-7.841, 0.0, 1.96], [-5.881, 1.386, 1.96], [-1.96, 1.386, 1.96], [-13.722, 1.386, 1.96], [-9.802, 1.386, 1.96], [-1.96, 2.772, 3.921], [-13.722, 2.772, 3.921], [-9.802, 2.772, 3.921], [-5.881, 2.772, 3.921], [-3.921, 4.158, 3.921], [0.0, 4.158, 3.921], [-11.762, 4.158, 3.921], [-7.841, 4.158, 3.921], [-0.003, 0.017, 5.903], [-11.77, 0.029, 5.866], [-7.814, -0.052, 5.89], [-3.929, -0.007, 5.872], [-1.961, 1.384, 5.874], [-13.739, 1.435, 5.896], [-9.786, 1.337, 5.85], [-5.873, 1.363, 5.895], [-13.745, 2.94, 7.788], [-7.792, 3.985, 7.784], [-11.71, 4.181, 7.813], [-1.971, 2.845, 7.773], [-9.808, 2.729, 7.778], [-3.945, 4.131, 7.809], [-0.071, 4.287, 7.944], [-5.807, 2.632, 7.933], [-13.7, 1.434, 9.565], [-7.839, 5.422, 9.632], [-9.751, 1.284, 9.695], [-2.086, 1.57, 9.756], [-11.834, 5.528, 9.786], [-3.82, 5.425, 9.802], [-15.733, 0.171, 9.972], [-5.9, 1.304, 10.031], [-2.353, 4.62, 11.697], [-8.773, 2.316, 11.709], [-3.594, 2.087, 11.783], [-7.317, 4.579, 11.788], [-14.104, 1.712, 11.864], [-12.283, 4.62, 11.96], [-15.052, 3.194, 12.231], [-1.02, 2.236, 12.362], [-9.879, 5.279, 12.428], [-4.884, 5.255, 12.448], [-11.325, 2.219, 12.518], [-15.587, 5.054, 12.489], [-6.041, 2.384, 12.497], [-13.751, 3.32, 13.793], [-13.077, 0.542, 13.896], [-2.587, 0.585, 13.883], [-7.702, 0.547, 13.896], [-3.245, 3.381, 13.911], [-8.56, 3.321, 13.957], [-12.05, 2.262, 14.429], [-9.485, 5.067, 14.424], [-1.534, 2.264, 14.417], [-4.275, 5.065, 14.446], [-14.764, 5.009, 14.434], [-6.796, 2.287, 14.439], [-11.207, 4.004, 15.073], [-10.335, 1.237, 15.104], [-5.947, 4.007, 15.11], [-5.112, 1.237, 15.119], [-15.609, 1.188, 15.145], [-0.753, 3.981, 15.183], [-3.347, 4.901, 16.326], [-8.544, 4.91, 16.3], [-13.814, 4.87, 16.32], [-2.536, 2.124, 16.33], [-7.723, 2.133, 16.316], [-12.976, 2.112, 16.298], [-4.248, 1.08, 17.007], [-9.462, 1.083, 16.973], [-14.703, 1.06, 16.989], [-6.836, 3.859, 16.994], [-12.073, 3.841, 16.959], [-1.636, 3.844, 17.016], [-5.95, 5.56, 17.682], [-11.182, 5.547, 17.64], [-0.728, 5.539, 17.676], [-5.141, 2.784, 17.692], [-10.357, 2.789, 17.643], [-15.602, 2.763, 17.673], [-3.339, 0.942, 18.858], [-8.551, 0.948, 18.842], [-13.784, 0.921, 18.815], [-2.538, 3.708, 18.876], [-7.756, 3.724, 18.855], [-12.981, 3.702, 18.846], [-4.23, 2.641, 19.561], [-9.45, 2.658, 19.521], [-14.668, 2.637, 19.526], [-6.851, 5.425, 19.542], [-12.082, 5.407, 19.51], [-1.621, 5.407, 19.532], [-5.944, 1.59, 20.249], [-11.153, 1.565, 20.13], [-0.684, 1.56, 20.176], [-5.154, 4.35, 20.246], [-10.372, 4.349, 20.216], [-15.596, 4.331, 20.236]]}}], "notes_on_the_results": {"notes": ["in 1 of its 4 cells the two crystals have mixed, so the interface isn't abrupt: the barrier there is that of the mixed layer found, and not of the contact's own crystal and face, and the interface energy includes the heat of that reaction, as far as this thin cell and short search let it go", "the search could add or remove atoms at the chemical potentials given, as if from a reservoir, and the interface energy includes what that gained; had the two crystals been their only source, with pure elements left over, the same cells would give 1.99 J/m², or less if those elements reacted in turn"]}, "run_times": ["structure search with the learned potential PET-MAD, 5 runs (138 to 239 atoms): 472 to 1,270 s each on 16 vCPUs (AMD EPYC, Intel Xeon).", "r²SCAN relaxation in our DFT code, 4 runs (138 to 183 atoms): 123 to 1,586 s each on 16 vCPUs (AMD EPYC, Intel Xeon).", "r²SCAN single point in our DFT code (138 atoms): 1,162 s on 16 vCPUs (Intel Xeon).", "r²SCAN single point in our DFT code, 3 runs (158 to 183 atoms): 166 to 433 s each on 16 vCPUs (AMD EPYC, Intel Xeon)."]}